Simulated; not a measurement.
{"formula": "Ca3SnBr8", "space_group": "R-3m", "property": "Bader charges", "method": {"name": "r²SCAN+rVV10, with Bader's analysis of the density", "program": "our DFT code", "known_error": "In our tests on over 100 crystals, our DFT code's and VASP's mean charges of an element differed by 0.01 e in the median, and by about 0.3 e at most, in perchlorates, where our DFT code's match a calculation with all the electrons."}, "notes": ["Sites are numbered by element in the order of the structure's list, and are given only where an element's atoms differ by 0.05 e or more.", "A Bader charge is not an oxidation state: in a salt it's usually smaller, and in an alloy it also counts how the atoms share the space.", "Our own script averages the atoms' charges, and gives any maximum of the density on a bond between two like atoms of a non-metal or metalloid to those atoms.", "The values leave out spin–orbit coupling.", "The remaining notes are on the crystal's structure and ground state.", "The gap of a halide in r²SCAN+rVV10 is typically 25 to 35% too narrow, by our tests."], "values": {"mean_charges_e": {"Ca": 1.56, "Sn": 1.19, "Br": -0.73}, "charges_of_unlike_sites_e": {"Br1": -0.78, "Br2": -0.72}, "mean_basin_volumes_Å3": {"Ca": 13.8, "Sn": 23.3, "Br": 40.3}}, "structure": {"cell": {"a": 8.534, "c": 18.653}, "sites": [["Ca", "9d", 0.5, 0, 0.5], ["Sn", "3b", 0, 0, 0.5], ["Br", "6c", 0, 0, 0.2497], ["Br", "18h", 0.1624, 0.8376, 0.0825]], "relaxed_in": "r²SCAN+rVV10", "starting_structure": "a calculated one from the Alexandria database"}, "ground_state": {"method": "r²SCAN+rVV10", "program": "our DFT code", "energy_above_hull_meV_per_atom": 11, "magnetic_order": "none"}, "run_times": {"this_property": ["Our DFT code, r²SCAN+rVV10 single point with Bader charges (12 atoms, 98 k-points): 58 s on 4 vCPUs (Intel Xeon)."]}}